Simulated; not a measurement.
{"formula": "K2MgMnCl6", "space_group": "R-3m", "property": "relaxed structure and formation energy", "method": {"name": "r²SCAN+U+rVV10 (U = 1.7 eV on Mn)", "program": "dft", "known_error": "On oxides and halides with a U in our tests, it missed measured formation enthalpies by 0.03 eV per atom and volumes by 2% on average. Its competing phases and elements may have used any of our builds. Put on one zero, their energies agreed within 0.13 meV per atom in nine of ten, but about one magnetic run in fifty ended in another state."}, "notes": ["A learned potential took the relaxation's first steps, and DFT finished it. No distortion of lower symmetry was looked for, except any that an order of spins or orbitals brings, so the crystal may be unstable against one.", "The hull is built from a list of measured and predicted phases of these elements, in the same method. Most of those were relaxed by a learned potential and then loosely by DFT, which in a few left the potential's cell as it was.", "The energies of the metals with a U, and of O₂, F₂ and Cl₂, each have a shift that is fitted to measured formation enthalpies.", "A label such as K1 counts that element's sites, in the structure's order.", "The formation energy is relative to bcc K, hcp Mg, Mn's fitted energy and Cl₂'s fitted energy.", "Our list of phases has no other structure of this formula, so none was compared.", "Its gap is called direct or indirect in the zone of the magnetic cell, which is twice as large as the crystal's primitive cell and folds its bands.", "In our tests on five chlorides and bromides, the gap in r²SCAN with a U was up to 1.5 eV too narrow.", "r²SCAN+U+rVV10 can choose the wrong magnetic order, or give one to a crystal that really has none."], "values": {"formation_energy_eV_per_atom": -2.037, "energy_above_hull_meV_per_atom": 34, "band_gap_eV": 4.39, "gap_is_direct": true, "least_direct_gap_eV": 4.39, "density_g_per_cm3": 2.46, "volume_Å3_per_atom": 24.99, "magnetic_order": "antiferromagnetic", "kind_of_order_is_decided_in_this_method": true, "net_moment_μB_per_formula_unit": 0.0, "dimensions_of_bonding": 3, "is_polar": false, "nearest_neighbours_Å": {"Mg–Cl": 2.44, "Mn–Cl": 2.49, "K–Cl": 3.49}, "neighbours": {"K1": "12 Cl (6 at 3.49, 3 at 3.57 and 3 at 3.68 Å) [KCl₁₂ anticuboctahedron]", "K2": "12 Cl (6 at 3.49, 3 at 3.52 and 3 at 3.58 Å) [KCl₁₂ cuboctahedron]", "Mg": "6 Cl (3 at 2.44 and 3 at 2.50 Å) [MgCl₆ octahedron]", "Mn1 and Mn2": "6 Cl at 2.49 to 2.52 Å [MnCl₆ octahedron, angles 86 to 94°]", "Cl1 and Cl2": "1 Mg at 2.44 to 2.50 Å, 1 Mn at 2.49 to 2.52 Å and 4 K at 3.49 to 3.68 Å"}, "shortest_distances_of_other_pairs_Å": {"Mg–Mn": 3.07}, "lowest_mixture_of_other_formulas": [{"formula": "KMgCl3", "space_group": "Pnma", "share_of_atoms": 0.5, "formation_energy_eV_per_atom": -2.224, "structure_is_from": "Alexandria"}, {"formula": "KMnCl3", "space_group": "Pnma", "share_of_atoms": 0.5, "formation_energy_eV_per_atom": -1.919, "structure_is_from": "the Materials Project"}], "energy_above_that_mixture_meV_per_atom": 34}, "structure": {"cell": {"a": 6.981, "c": 35.516}, "sites": [["K", "6c", 0, 0, 0.1239], ["K", "6c", 0, 0, 0.2908], ["Mg", "6c", 0, 0, 0.4136], ["Mn", "3a", 0, 0, 0], ["Mn", "3b", 0, 0, 0.5], ["Cl", "18h", 0.1642, 0.8358, 0.4565], ["Cl", "18h", 0.1672, 0.8328, 0.041]], "relaxed_in": "r²SCAN+U+rVV10 (U = 1.7 eV on Mn)", "before_relaxation": {"source": "a calculated one from the Alexandria database", "space_group": "R-3m", "cell": {"a": 7.115, "c": 36.028}, "sites": [["K", "6c", 0, 0, 0.1226], ["K", "6c", 0, 0, 0.2916], ["Mg", "6c", 0, 0, 0.4134], ["Mn", "3a", 0, 0, 0], ["Mn", "3b", 0, 0, 0.5], ["Cl", "18h", 0.161, 0.839, 0.4565], ["Cl", "18h", 0.1665, 0.8335, 0.0406]]}}, "notes_on_the_results": {"notes": ["Through its 6 Cl, Mg shares a face with 1 Mn, and corners with 3 Mn. Through its 6 Cl, Mn1 shares corners with 6 Mg. Through its 6 Cl, Mn2 shares faces with 2 Mg. That count leaves out K.", "Occupations of the d shells' natural orbitals, out of 1 for each spin, with U = 1.7 eV on Mn: Mn1, majority 1.00 × 3, 0.99 × 2 and minority 0.09 × 2, 0.03 × 3; Mn2, majority 1.00 × 3, 0.99 × 2 and minority 0.10 × 2, 0.03 × 3."]}, "run_times": {"relaxation_and_ground_state": ["The learned potential PET-OMat, first guess at the structure, which DFT may not use (20 atoms): 6 s on 4 vCPUs (AMD EPYC).", "r²SCAN+U+rVV10 single point, 4 runs (20 atoms, spin-polarised): from 11 s (25 k-points, light settings) to 24 s (25 k-points) on 4 vCPUs, summing to 66 s.", "r²SCAN+U+rVV10 single point, 9 runs (spin-polarised): from 6 s (20 atoms, 36 k-points, light settings) to 43 s (80 atoms, 8 k-points, light settings) on 16 vCPUs, summing to 3.2 min.", "r²SCAN+U+rVV10 relaxation (20 atoms, 25 k-points, spin-polarised, 7 steps): 15 s on 16 vCPUs (Intel Xeon).", "r²SCAN+U+rVV10 single point with band energies, 2 runs (40 atoms, 54 k-points, spin-polarised): 1.8 min (bands at 32 k-points) and 2.4 min (bands at 57 k-points) on 16 vCPUs (Intel Xeon).", "Together these used 2.1 vCPU-hours."]}}